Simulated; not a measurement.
{"formula": "BiVO4", "space_group": "I4_1/a", "property": "relaxed structure and ground state", "method": {"name": "SCAN", "program": "VASP 6.6.1", "in_general": "The crystal is relaxed with density functional theory in VASP, a plane-wave PAW code, using SCAN, a meta-GGA functional, with spin. DFT starts from a learned potential's guess (PET-MAD or PET-OMat) where that lies near the starting structure, and from the starting structure too where the guess goes far. A few collinear magnetic orders are tried wherever a moment survives, and the relaxation keeps the starting symmetry unless such an order lowers it. All this is at 0 K, for perfectly ordered crystals, without zero-point energy, spin–orbit coupling, a Hubbard U or long-range dispersion forces. VASP gives the energies, forces and stresses, and our own optimiser moves the atoms and the cell, with the stress corrected for the finite cutoff.", "caveats": ["Spin–orbit coupling, which is left out, may narrow this gap. In our tests on 266 insulators with bismuth, pooled over methods from PBE and r²SCAN to hybrids and G₀W₀, it took 0.45 eV off the gap in the median, and up to 1.7."]}, "values": {"volume_Å3_per_atom": 12.66, "density_g_per_cm3": 7.08, "formation_energy_eV_per_atom": -2.071, "band_gap_eV": 2.45, "least_direct_gap_eV": 2.52, "magnetic_order": "none"}, "structure": {"origin_choice": 2, "cell": {"a": 5.115, "c": 11.612}, "sites": [["Bi", "4a", 0, 0.25, 0.125], ["V", "4b", 0, 0.25, 0.625], ["O", "16f", 0.1393, -0.0014, 0.2962]], "relaxed_in": "SCAN", "starting_structure": "a calculated one from the Materials Project", "before_relaxation": {"space_group": "I4_1/a", "origin_choice": 2, "cell": {"a": 5.122, "c": 11.592}, "sites": [["Bi", "4a", 0, 0.25, 0.125], ["V", "4b", 0, 0.25, 0.625], ["O", "16f", 0.141, 0, 0.2959]]}}, "measured": ["Measured at 295 K, in space group C2/c: a = 7.247 Å, b = 11.697 Å, c = 5.090 Å and β = 134.22° (Sleight et al., Materials Research Bulletin, 1979; COD 9013437). The relaxed volume is 1.8% smaller. The relaxed crystal is more symmetric than the measured one: its cell's shape differs by strains of up to 1.1%, and its atoms are displaced by up to 0.10 Å."], "notes_on_the_results": {"notes": ["Relaxed BiVO₄: space group I4_1/a, 12 atoms in the primitive cell, 12.66 Å³ per atom, 7.08 g/cm³", "Neighbours: Bi has 8 O (4 at 2.43 and 4 at 2.47 Å) [BiO₈ triangular dodecahedron]. V has 4 O at 1.72 Å [VO₄ tetrahedron, angles 106 to 116°]. O has 1 V at 1.72 Å and 2 Bi at 2.43 and 2.47 Å. The shortest Bi–V distance is 3.62 Å, Bi–Bi 3.87 Å and V–V 3.87 Å.", "Formation energy: −2.071 eV per atom, from rhombohedral Bi (space group R-3m), bcc V (space group Im-3m, ferromagnetic in SCAN, unlike the real metal) and O₂ molecules.", "Magnetism: no moments survive from a start with parallel spins.", "Band gap (SCAN): 2.45 eV, indirect, from a point near k = (0.31, 0.36, 0) to a point near k = (0.09, 0.5, 0). The least direct gap is 2.52 eV, at a point near k = (0.11, 0.46, 0). Spin–orbit coupling, which is left out, may narrow this gap. In our tests on 266 insulators with bismuth, pooled over methods from PBE and r²SCAN to hybrids and G₀W₀, it took 0.45 eV off the gap in the median, and up to 1.7. Here k is in the reciprocal axes of the conventional cell."]}, "run_times": {"this_calculation": ["The learned potential PET-OMat, first guess at the structure, which DFT may not use (12 atoms): 10 s on 4 vCPUs (AMD EPYC).", "VASP, SCAN single point, 2 runs (12 atoms): 4.7 min (128 k-points) and 8.8 min (32 k-points, spin-polarised, light settings) on 4 vCPUs (AMD EPYC).", "The learned potential PET-OMat, finite-difference Hessian to precondition DFT's relaxation (12 atoms): 12 s on 4 vCPUs (AMD EPYC).", "VASP, SCAN relaxation (12 atoms, 32 k-points, 4 steps): 5.0 min on 16 vCPUs (AMD EPYC).", "VASP, SCAN single point with band energies (12 atoms, 75 k-points, bands at 170 k-points): 9.5 min on 16 vCPUs (AMD EPYC).", "Together these used 4.8 vCPU-hours."]}}